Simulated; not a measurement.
{"formula": "Rb2Li2SrF7", "space_group": "C2/m", "property": "band gap", "method": {"name": "HSE06, without phonons or spin–orbit coupling", "program": "dft", "known_error": "We have no test on such magnets, and in our tests on 44 magnetic insulators of 3d metals HSE06 missed the measured gap by 0.7 eV on average."}, "notes": ["The least direct gap is taken within one spin.", "Coordinates of k are in the reciprocal axes of the conventional cell.", "The remaining notes are on the crystal's structure and ground state.", "r²SCAN can choose the wrong magnetic order, or give one to a crystal that really has none."], "caution": "The crystal's structure or ground state is in some doubt; see the notes after the results.", "values": {"band_gap_eV": 0.93, "gap_type": "indirect", "valence_top_at": "zone-boundary point k = (0.5, 0.5, −0.5)", "conduction_bottom_at": "zone-boundary point k = (1, 0, 0)", "least_direct_gap_eV": 0.99, "least_direct_gap_at": "zone-boundary point k = (1, 0, 0)", "sizes_of_the_largest_moments_within_atomic_spheres_μB": {"F": 0.53}}, "structure": {"cell": {"a": 21.383, "b": 4.1, "c": 3.887, "beta": 97.53}, "sites": [["Rb", "4i", 0.1819, 0, 0.1952], ["Li", "4i", 0.4035, 0, 0.3841], ["Sr", "2a", 0, 0, 0], ["F", "2d", 0, 0.5, 0.5], ["F", "4i", 0.0808, 0, 0.6027], ["F", "4i", 0.3155, 0, 0.296], ["F", "4i", 0.4265, 0, 0.8851]], "relaxed_in": "r²SCAN", "starting_structure": "a calculated one from the Alexandria database"}, "ground_state": {"method": "r²SCAN", "program": "dft", "energy_above_hull_meV_per_atom": 42, "band_gap_eV": 0.21, "magnetic_order": "ferromagnetic", "kind_of_order_is_decided_in_this_method": false}, "notes_on_the_results": {"notes": ["Both edges belong to the minority spin.", "The remaining notes are on the crystal's structure and ground state.", "The crystal's relaxation began in space group I4/mmm with 12 atoms in the primitive cell, and didn't keep that symmetry.", "The magnetic order is undecided, since the lowest states are too close to rank with confidence."]}, "run_times": {"this_property": ["HSE06 single point with band energies, 2 runs (12 atoms, 42 k-points, spin-polarised): 26 s (bands at 8 k-points) and 39 s (bands at 5 k-points) on 16 vCPUs (Intel Xeon)."]}}